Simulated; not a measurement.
{"material": "PbHf₀.₅Ge₀.₅O₃/BiScO₃ on NdScO₃(001)", "family": "junctions of perovskite oxides", "design": {"substrate": "NdScO3", "face": "001", "first": "PbHf0.5Ge0.5O3", "second": "BiScO3"}, "junction": "PbHf₀.₅Ge₀.₅O₃/BiScO₃ on NdScO₃(001)", "structure": "perovskite", "substrate": "NdScO₃", "face": "(001)", "method": {"program": "dft", "version": "0.2.0 for most permittivities and relaxations of superlattices", "settings": "PAW at 520 eV. Each layer is relaxed in r²SCAN as a strained bulk crystal. Its band edges are those of a dielectric-dependent hybrid, which is PBE0 with its share of exact exchange set once to the inverse of the layer's electronic permittivity in r²SCAN. r²SCAN adds the shifts from a finer k-mesh and from spin–orbit coupling. The potentials at the atoms of an r²SCAN superlattice line up the two layers, whose middles are held while the interfaces relax, and the barriers are the mean of its two interfaces'."}, "check_against_measurements": {"summary": "The barrier for holes was compared with five measured junctions (Schafranek et al., 2011; Treske et al., 2015; Baniecki et al., 2017; Kim et al., 2019; Hoffmann et al., 2026), which are too few for a verdict. Two of the five are photoemission values that their authors think 0.3 and 0.4 eV too small, and two more junctions were left out since laboratories disagree. Its mean error was 0.58 eV in a value, more than the measured values' mean size of 0.34 eV, and 0.43 eV in a change between two junctions, which beats predicting no change (0.73 eV) only through one of the five. Two barriers calculated as 1.1 eV were measured as 0.16 and 0.30 eV, and one calculated as −0.54 eV as 0.15 eV. HSE06, which hadn't been chosen beforehand, did better on the same five, with 0.37 eV in a value and 0.16 eV in a change. The barrier for electrons did worse than predicting no change, with a mean error of 1.2 eV on six junctions, whose values were derived from valence offsets and gaps, or from tunnelling fits that their authors call underestimates (Kim et al., 2017 and 2019; Cho et al., 2021). Alloys and the gaps are unchecked.", "properties": {"barrier for holes": {"bar": "missed, with too few cases, an error in a change of 0.43 eV, against a bar of 0.35 and 0.73 for predicting no change, and an error in a value of 0.58 eV, against a bar of 0.17", "least_change_taken_as_resolved": "0.75 eV"}}, "failed": {"barrier for electrons": "an error in a change of 0.83 eV, against a bar of 0.13 and 0.27 for predicting no change"}}, "warnings": "An alloy is one small ordered cell, the interfaces are undoped, and the atoms don't vibrate. Whether a layer could be grown, or would relax its strain, separate or take another structure, is untested. Each bulk layer keeps a centre of inversion, so a ferroelectric is calculated unpolarised. The superlattice's free planes can polarise. In five junctions with a titanate, barring their moves in the plane changed the r²SCAN line-up by up to 0.05 eV. Relaxed in the DFT code's r²SCAN, eleven alloys' lattice constants lay from 0.1% below to 0.8% above the interpolated ones, so an alloy's strains can be out by that much. Two B cations in equal amounts are in rock-salt order, whose gap may be far from a random alloy's. The layers share an AO plane at one interface and a BO₂ plane at the other, and the barriers are the mean of the two. Those planes leave no charge even where the cations' valences differ, so any electron gas is left out.", "definitions": "The barrier for electrons is the second layer's conduction edge less the first's, and that for holes is the first's valence edge less the second's. Of the four methods, the last is the result, and the only one that the check against measurements speaks of. The substrate only sets the lattice in the plane. Strain is positive under tension, against a lattice that in an alloy is interpolated linearly between calculated ones.", "barriers_from_the_first_layer_into_the_second_eV": {"r²SCAN": {"electrons": 0.303, "holes": -0.005}, "HSE06": {"electrons": 0.403, "holes": -0.039}, "dielectric-dependent hybrid": {"electrons": 0.371, "holes": -0.029}, "that hybrid with spin–orbit coupling": {"electrons": 0.249, "holes": -0.012}}, "calculated_alignment": "between straddling and staggered, as one barrier is under 0.1 eV", "layers": [{"material": "PbHf₀.₅Ge₀.₅O₃", "is_an_ordered_model_of_an_alloy": true, "strains_along_the_cell_vectors_in_the_plane_percent": [1.09, 1.09], "principal_strains_in_the_plane_percent": [1.09, 1.09], "strain_along_the_growth_percent": -1.14, "mean_bonds_A": {"Hf–O": 2.084, "Ge–O": 1.915}, "mean_B_O_B_angles_degrees": {"in the plane": 172.9, "across the plane": 170.7}, "electronic_permittivity_r2scan": 5.84, "share_of_exact_exchange": 0.171, "orbitals_of_the_edges_r2scan": {"valence": {"O 2p": 0.752, "Pb 6s": 0.242}, "conduction": {"O 2s": 0.161, "O 2p": 0.036, "Hf 5d": 0.021, "Pb 6p": 0.774}}, "gap_eV": {"r²SCAN": 2.953, "HSE06": 3.521, "dielectric-dependent hybrid": 3.645, "that hybrid with spin–orbit coupling": 3.257}, "structure_before_relaxing_A": {"symbols": ["O", "O", "O", "O", "O", "O", "O", "O", "O", "O", "O", "O", "Hf", "Ge", "Ge", "Hf", "Pb", "Pb", "Pb", "Pb"], "cell": [[5.683, 0.0, 0.0], [0.0, 5.683, 0.0], [0.0, 0.0, 7.899683]], "positions": [[1.278675, 1.562825, -0.197485], [4.120175, 1.278675, 0.197485], [1.562825, 4.404325, -0.197485], [4.404325, 4.120175, 0.197485], [0.28416, 0.0, 1.974921], [2.55734, 2.8415, 1.974921], [1.278675, 1.562825, 4.147326], [4.120175, 1.278675, 3.752357], [1.562825, 4.404325, 4.147326], [4.404325, 4.120175, 3.752357], [-0.28416, 0.0, 5.924762], [3.12566, 2.8415, 5.924762], [0.0, 0.0, 0.0], [2.8415, 2.8415, 0.0], [0.0, 0.0, 3.949842], [2.8415, 2.8415, 3.949842], [2.8415, 0.0, 1.974921], [0.0, 2.8415, 1.974921], [2.8415, 0.0, 5.924762], [0.0, 2.8415, 5.924762]]}, "structure_after_relaxing_A": {"symbols": ["O", "O", "O", "O", "O", "O", "O", "O", "O", "O", "O", "O", "Hf", "Ge", "Ge", "Hf", "Pb", "Pb", "Pb", "Pb"], "cell": [[5.683, 0.0, 0.0], [0.0, 5.683, 0.0], [-0.019445, 0.0, 7.860715]], "positions": [[1.459537, 1.47791, 7.735343], [4.200921, 1.474906, 0.125035], [1.462634, 4.208094, 7.73568], [4.204018, 4.20509, 0.125372], [0.154324, -0.0006, 2.056165], [2.677454, 2.8409, 1.874193], [1.349699, 1.366594, 4.055393], [4.310759, 1.36359, 3.804985], [1.352796, 4.31941, 4.05573], [4.313856, 4.316406, 3.805322], [5.509231, 0.0006, 5.80455], [2.986101, 2.8421, 5.986523], [-0.0, 0.0, -0.0], [2.8415, 2.8415, 0.0], [-0.009722, 0.0, 3.930358], [2.831778, 2.8415, 3.930358], [2.862385, 0.001275, 1.961338], [-0.030608, 2.842775, 1.96902], [2.80117, -0.001275, 5.899377], [0.011163, 2.840225, 5.891695]]}}, {"material": "BiScO₃", "is_an_ordered_model_of_an_alloy": false, "strains_along_the_cell_vectors_in_the_plane_percent": [-0.25, -0.25], "principal_strains_in_the_plane_percent": [-0.25, -0.25], "strain_along_the_growth_percent": 0.04, "mean_bonds_A": {"Sc–O": 2.118}, "mean_B_O_B_angles_degrees": {"in the plane": 143.6, "across the plane": 143.1}, "electronic_permittivity_r2scan": 6.05, "share_of_exact_exchange": 0.165, "orbitals_of_the_edges_r2scan": {"valence": {"O 2p": 0.788, "Sc 4s": 0.006, "Sc 3d": 0.021, "Bi 6s": 0.157, "Bi 6p": 0.023}, "conduction": {"O 2s": 0.134, "O 2p": 0.117, "Sc 3s": 0.006, "Sc 4s": 0.014, "Sc 3d": 0.207, "Bi 6p": 0.522}}, "gap_eV": {"r²SCAN": 3.251, "HSE06": 3.885, "dielectric-dependent hybrid": 3.987, "that hybrid with spin–orbit coupling": 3.494}, "structure_before_relaxing_A": {"symbols": ["O", "O", "O", "O", "O", "O", "O", "O", "O", "O", "O", "O", "Sc", "Sc", "Sc", "Sc", "Bi", "Bi", "Bi", "Bi"], "cell": [[5.683, 0.0, 0.0], [0.0, 5.683, 0.0], [0.0, 0.0, 8.068903]], "positions": [[1.278675, 1.562825, -0.201717], [4.120175, 1.278675, 0.201717], [1.562825, 4.404325, -0.201717], [4.404325, 4.120175, 0.201717], [0.284158, 0.0, 2.017226], [2.557342, 2.8415, 2.017226], [1.278675, 1.562825, 4.236169], [4.120175, 1.278675, 3.832735], [1.562825, 4.404325, 4.236169], [4.404325, 4.120175, 3.832735], [-0.284158, 0.0, 6.051677], [3.125658, 2.8415, 6.051677], [0.0, 0.0, 0.0], [2.8415, 2.8415, 0.0], [0.0, 0.0, 4.034452], [2.8415, 2.8415, 4.034452], [2.8415, 0.0, 2.017226], [0.0, 2.8415, 2.017226], [2.8415, 0.0, 6.051677], [0.0, 2.8415, 6.051677]]}, "structure_after_relaxing_A": {"symbols": ["O", "O", "O", "O", "O", "O", "O", "O", "O", "O", "O", "O", "Sc", "Sc", "Sc", "Sc", "Bi", "Bi", "Bi", "Bi"], "cell": [[5.683, 0.0, 0.0], [0.0, 5.683, 0.0], [0.0, 0.0, 8.060085]], "positions": [[1.067645, 1.752166, 7.610305], [3.909145, 1.089334, 0.44978], [1.773855, 4.593666, 7.610305], [4.615355, 3.930834, 0.44978], [0.650126, 0.174707, 2.015021], [2.191374, 3.016207, 2.015021], [1.067645, 1.752166, 4.479822], [3.909145, 1.089334, 3.580263], [1.773855, 4.593666, 4.479822], [4.615355, 3.930834, 3.580263], [5.032874, -0.174707, 6.045063], [3.491626, 2.666793, 6.045063], [-0.0, 0.0, 0.0], [2.8415, 2.8415, 0.0], [0.0, 0.0, 4.030042], [2.8415, 2.8415, 4.030042], [2.886755, -0.201279, 2.015021], [-0.045255, 2.640221, 2.015021], [2.796245, 0.201279, 6.045063], [0.045255, 3.042779, 6.045063]]}}], "superlattice": {"thicknesses_A": {"BiScO₃": 22.2, "PbHf₀.₅Ge₀.₅O₃": 25.5}, "atoms_held": [1, 3, 6, 8, 11, 14, 17, 20, 23, 26, 29, 31, 34, 36, 39, 42, 45, 48, 51, 53, 56, 59, 63, 66, 70, 73, 76, 79, 82, 85, 89, 92, 95, 98, 102, 105, 108, 111, 115, 118], "structure_before_relaxing_A": {"symbols": ["O", "O", "O", "O", "O", "O", "O", "O", "O", "O", "O", "O", "O", "O", "O", "O", "O", "O", "O", "O", "O", "O", "O", "O", "O", "O", "O", "O", "O", "O", "O", "O", "O", "Sc", "Sc", "Sc", "Sc", "Sc", "Sc", "Sc", "Sc", "Sc", "Sc", "Sc", "Bi", "Bi", "Bi", "Bi", "Bi", "Bi", "Bi", "Bi", "Bi", "Bi", "Bi", "O", "O", "O", "O", "O", "O", "O", "O", "O", "O", "O", "O", "O", "O", "O", "O", "O", "O", "O", "O", "O", "O", "O", "O", "O", "O", "O", "O", "O", "O", "O", "O", "O", "O", "O", "O", "O", "O", "O", "Hf", "Hf", "Hf", "Ge", "Ge", "Ge", "Ge", "Ge", "Ge", "Ge", "Hf", "Hf", "Hf", "Pb", "Pb", "Pb", "Pb", "Pb", "Pb", "Pb", "Pb", "Pb", "Pb", "Pb", "Pb", "Pb"], "cell": [[5.683, 0.0, 0.0], [0.0, 5.683, 0.0], [-0.063196, 0.0, 47.712558]], "positions": [[1.004449, 1.752166, 47.262778], [1.067645, 1.752166, 7.610305], [1.067645, 1.752166, 15.67039], [3.909145, 1.089334, 8.509865], [3.909145, 1.089334, 16.56995], [1.710659, 4.593666, 47.262778], [1.773855, 4.593666, 7.610305], [1.773855, 4.593666, 15.67039], [4.615355, 3.930834, 8.509865], [4.615355, 3.930834, 16.56995], [0.650126, 0.174707, 2.015021], [0.650126, 0.174707, 10.075106], [0.650126, 0.174707, 18.135191], [2.191374, 3.016207, 2.015021], [2.191374, 3.016207, 10.075106], [2.191374, 3.016207, 18.135191], [1.067645, 1.752166, 4.479822], [1.067645, 1.752166, 12.539907], [1.067645, 1.752166, 20.599992], [3.909145, 1.089334, 3.580263], [3.909145, 1.089334, 11.640348], [3.909145, 1.089334, 19.700433], [1.773855, 4.593666, 4.479822], [1.773855, 4.593666, 12.539907], [1.773855, 4.593666, 20.599992], [4.615355, 3.930834, 3.580263], [4.615355, 3.930834, 11.640348], [4.615355, 3.930834, 19.700433], [5.032874, 5.508293, 6.045063], [5.032874, 5.508293, 14.105148], [3.491626, 2.666793, 6.045063], [3.491626, 2.666793, 14.105148], [3.491626, 2.666793, 22.165233], [0.0, 0.0, 0.0], [0.0, 0.0, 8.060085], [0.0, 0.0, 16.12017], [2.8415, 2.8415, 8.060085], [2.8415, 2.8415, 16.12017], [0.0, 0.0, 4.030042], [0.0, 0.0, 12.090127], [0.0, 0.0, 20.150212], [2.8415, 2.8415, 4.030042], [2.8415, 2.8415, 12.090127], [2.8415, 2.8415, 20.150212], [2.886755, 5.481721, 2.015021], [2.886755, 5.481721, 10.075106], [2.886755, 5.481721, 18.135191], [5.637745, 2.640221, 2.015021], [5.637745, 2.640221, 10.075106], [5.637745, 2.640221, 18.135191], [2.796245, 0.201279, 6.045063], [2.796245, 0.201279, 14.105148], [0.045255, 3.042779, 6.045063], [0.045255, 3.042779, 14.105148], [0.045255, 3.042779, 22.165233], [1.474121, 1.47791, 24.00504], [1.454676, 1.47791, 31.865755], [1.435231, 1.47791, 39.72647], [4.19606, 1.474906, 24.255447], [4.176615, 1.474906, 32.116162], [4.15717, 1.474906, 39.976877], [4.200921, 1.474906, 0.125035], [1.477218, 4.208094, 24.005377], [1.457773, 4.208094, 31.866092], [1.438328, 4.208094, 39.726807], [4.199157, 4.20509, 24.255784], [4.179712, 4.20509, 32.116499], [4.160267, 4.20509, 39.977214], [4.204018, 4.20509, 0.125372], [0.149463, 5.6824, 26.186577], [0.130018, 5.6824, 34.047292], [0.110573, 5.6824, 41.908007], [2.672593, 2.8409, 26.004605], [2.653148, 2.8409, 33.86532], [2.633703, 2.8409, 41.726035], [1.344838, 1.366594, 28.185805], [1.325393, 1.366594, 36.04652], [1.305948, 1.366594, 43.907235], [4.305898, 1.36359, 27.935397], [4.286453, 1.36359, 35.796112], [4.267008, 1.36359, 43.656827], [1.347935, 4.31941, 28.186142], [1.32849, 4.31941, 36.046857], [1.309045, 4.31941, 43.907572], [4.308995, 4.316406, 27.935734], [4.28955, 4.316406, 35.796449], [4.270105, 4.316406, 43.657164], [5.523815, 0.0006, 22.074247], [5.50437, 0.0006, 29.934962], [5.484925, 0.0006, 37.795677], [5.46548, 0.0006, 45.656392], [2.98124, 2.8421, 30.116935], [2.961795, 2.8421, 37.97765], [2.94235, 2.8421, 45.838365], [-0.004861, -0.0, 24.130412], [-0.024306, -0.0, 31.991127], [-0.043751, -0.0, 39.851842], [2.836639, 2.8415, 24.130412], [2.817194, 2.8415, 31.991127], [2.797749, 2.8415, 39.851842], [2.8415, 2.8415, -0.0], [-0.014583, -0.0, 28.06077], [-0.034028, -0.0, 35.921485], [-0.053473, -0.0, 43.7822], [2.826917, 2.8415, 28.06077], [2.807472, 2.8415, 35.921485], [2.788027, 2.8415, 43.7822], [2.857524, 0.001275, 26.09175], [2.838079, 0.001275, 33.952465], [2.818634, 0.001275, 41.81318], [5.647531, 2.842775, 26.099432], [5.628086, 2.842775, 33.960147], [5.608641, 2.842775, 41.820862], [2.815754, 5.681725, 22.169074], [2.796309, 5.681725, 30.029789], [2.776864, 5.681725, 37.890504], [2.757419, 5.681725, 45.751219], [0.006302, 2.840225, 30.022107], [-0.013143, 2.840225, 37.882822], [-0.032588, 2.840225, 45.743537]]}, "structure_after_relaxing_A": {"symbols": ["O", "O", "O", "O", "O", "O", "O", "O", "O", "O", "O", "O", "O", "O", "O", "O", "O", "O", "O", "O", "O", "O", "O", "O", "O", "O", "O", "O", "O", "O", "O", "O", "O", "Sc", "Sc", "Sc", "Sc", "Sc", "Sc", "Sc", "Sc", "Sc", "Sc", "Sc", "Bi", "Bi", "Bi", "Bi", "Bi", "Bi", "Bi", "Bi", "Bi", "Bi", "Bi", "O", "O", "O", "O", "O", "O", "O", "O", "O", "O", "O", "O", "O", "O", "O", "O", "O", "O", "O", "O", "O", "O", "O", "O", "O", "O", "O", "O", "O", "O", "O", "O", "O", "O", "O", "O", "O", "O", "O", "Hf", "Hf", "Hf", "Ge", "Ge", "Ge", "Ge", "Ge", "Ge", "Ge", "Hf", "Hf", "Hf", "Pb", "Pb", "Pb", "Pb", "Pb", "Pb", "Pb", "Pb", "Pb", "Pb", "Pb", "Pb", "Pb"], "cell": [[5.683, 0.0, 0.0], [0.0, 5.683, 0.0], [-0.063196, 0.0, 47.712558]], "positions": [[1.327334, 1.637429, 47.551804], [1.067645, 1.752166, 7.610305], [1.047641, 1.765656, 15.67364], [3.909145, 1.089334, 8.509865], [3.896969, 1.089817, 16.565347], [1.672906, 4.426053, 47.620214], [1.773855, 4.593666, 7.610305], [1.762372, 4.599448, 15.669853], [4.615355, 3.930834, 8.509865], [4.588334, 3.957329, 16.598555], [0.516931, 0.10421, 2.012929], [0.650126, 0.174707, 10.075106], [0.637838, 0.252037, 18.094205], [2.480645, 3.044412, 1.950779], [2.191374, 3.016207, 10.075106], [2.208503, 2.963991, 18.116695], [1.139669, 1.717962, 4.493607], [1.067645, 1.752166, 12.539907], [0.976987, 1.818833, 20.460658], [4.110034, 1.241016, 3.468414], [3.909145, 1.089334, 11.640348], [3.910939, 1.089471, 19.679379], [1.838321, 4.621044, 4.370452], [1.773855, 4.593666, 12.539907], [1.726317, 4.577139, 20.383592], [4.628289, 3.923616, 3.667393], [4.615355, 3.930834, 11.640348], [4.646122, 3.859854, 19.978622], [5.031053, 5.514928, 6.046914], [5.032874, 5.508293, 14.105148], [3.494888, 2.639824, 6.050084], [3.491626, 2.666793, 14.105148], [3.257984, 2.899544, 22.243262], [-0.003409, -0.066223, -0.00081], [0.0, 0.0, 8.060085], [-0.025881, -0.004394, 16.095505], [2.8415, 2.8415, 8.060085], [2.853304, 2.851114, 16.118342], [-0.016153, -0.018182, 4.023791], [0.0, 0.0, 12.090127], [0.034396, 0.028387, 20.110597], [2.862784, 2.824076, 4.029506], [2.8415, 2.8415, 12.090127], [2.748256, 2.807932, 20.151239], [2.694143, 5.320037, 1.884477], [2.886755, 5.481721, 10.075106], [2.861934, 5.494548, 18.129781], [5.383395, 2.532026, 2.023896], [5.637745, 2.640221, 10.075106], [5.677461, 2.587973, 18.176465], [2.775509, 0.188021, 6.048447], [2.796245, 0.201279, 14.105148], [0.02843, 3.015832, 6.005336], [0.045255, 3.042779, 14.105148], [-0.154634, 3.170474, 22.008592], [1.495101, 1.543869, 23.940676], [1.454676, 1.47791, 31.865755], [1.443105, 1.500274, 39.745489], [4.218003, 1.481281, 24.310219], [4.176615, 1.474906, 32.116162], [4.188412, 1.515486, 39.986516], [4.091699, 1.41, 0.376772], [1.569051, 4.272738, 23.928243], [1.457773, 4.208094, 31.866092], [1.453812, 4.233702, 39.729996], [4.284029, 4.195363, 24.358954], [4.179712, 4.20509, 32.116499], [4.15456, 4.239513, 39.964905], [4.340809, 4.048696, 0.378541], [0.201605, 5.646237, 26.20762], [0.130018, 5.6824, 34.047292], [0.139719, 5.749743, 41.920982], [2.658951, 2.867037, 26.004808], [2.653148, 2.8409, 33.86532], [2.659268, 2.92093, 41.744424], [1.367158, 1.35323, 28.218461], [1.325393, 1.366594, 36.04652], [1.314575, 1.440235, 43.923732], [4.321068, 1.362035, 27.927342], [4.286453, 1.36359, 35.796112], [4.310986, 1.427282, 43.657865], [1.35418, 4.309963, 28.219537], [1.32849, 4.31941, 36.046857], [1.375962, 4.402494, 43.936738], [4.316213, 4.321037, 27.920414], [4.28955, 4.316406, 35.796449], [4.281744, 4.369543, 43.660975], [5.399165, -0.20642, 22.153423], [5.496891, -0.004892, 29.940318], [5.484925, 0.0006, 37.795677], [5.500235, 0.115758, 45.672681], [2.991844, 2.846475, 30.117658], [2.961795, 2.8421, 37.97765], [3.030303, 2.890967, 45.886487], [0.043069, 0.108837, 24.176499], [-0.024306, 0.0, 31.991127], [-0.042905, -0.006595, 39.855148], [2.872766, 2.870919, 24.130758], [2.817194, 2.8415, 31.991127], [2.805828, 2.844351, 39.857981], [2.806613, 2.809381, 0.0411], [0.008811, 0.011067, 28.077833], [-0.034028, 0.0, 35.921485], [-0.052155, -0.000254, 43.801363], [2.827887, 2.828954, 28.061944], [2.807472, 2.8415, 35.921485], [2.824135, 2.850243, 43.80741], [2.925719, -0.01024, 26.112318], [2.838079, 0.001275, 33.952465], [2.798187, -0.107154, 41.821512], [5.640947, 2.962609, 26.101681], [5.628086, 2.842775, 33.960147], [5.61633, 2.728884, 41.826914], [2.797439, 5.688998, 22.188705], [2.804326, 5.672646, 30.037933], [2.776864, 5.681725, 37.890504], [2.673677, 5.626529, 45.738589], [0.015202, 2.847216, 30.028774], [-0.013143, 2.840225, 37.882822], [-0.025607, 2.647089, 45.762298]]}}, "run_times": ["r²SCAN relaxation of a strained layer in the DFT code, 4 runs (20 atoms): 33 to 108 s each on 16 vCPUs (AMD EPYC, Intel Xeon).", "r²SCAN bands and permittivity of a strained layer in the DFT code, 2 runs (20 atoms): 79 to 118 s each on 16 vCPUs (AMD EPYC).", "r²SCAN, HSE06, dielectric-dependent hybrid and spin–orbit levels of a strained layer in the DFT code, 2 runs (20 atoms): 118 to 132 s each on 16 vCPUs (AMD EPYC).", "r²SCAN relaxation of the superlattice (120 atoms): 479 s on 16 vCPUs (Intel Xeon)."]}